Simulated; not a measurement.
{"formula": "MnTa6C3S6", "space_group": "C2/m", "property": "magnetic ground state among collinear orders", "method": {"name": "r²SCAN", "program": "dft", "known_error": "On metals of V to Ni other than oxides and halides in our tests, it told rightly whether a magnet has a net moment or is an antiferromagnet in 82 of 96, made strong magnets' net moments 14% too large on average, and gave moments to 13 of 22 that have no magnetic order. Its competing phases and elements may have used any of our builds. Put on one zero, their energies agreed within 0.13 meV per atom in nine of ten, but about one magnetic run in fifty ended in another state."}, "notes": ["The moments are spins alone, and a site's is that within a sphere whose radius is about 0.4 of its atom's shortest bond.", "The values with spin–orbit coupling rest on a further run, with no atom moved and the spins started along c. All the others leave it out.", "Plain r²SCAN's moments in the antiferromagnetic metals that we tested were about right where the measured ones are large, but 1 to 2 μB too high where those are about 2 μB or less. Plain r²SCAN also gives moments, small or large, to many metals that have no magnetic order."], "caution": "Some of these results are doubtful; see the notes after them.", "values": {"magnetic_order": "antiferromagnetic", "kind_of_order_is_decided_in_this_method": true, "net_moment_μB_per_formula_unit": 0.0, "site_moments_μB": {"Mn": [4.21, -4.21]}, "with_spin_orbit": {"sizes_of_spin_moments_μB": {"Mn": 4.21}}, "without_it_on_the_same_k_points": {"sizes_of_spin_moments_μB": {"Mn": 4.21}}, "list_of_orders": [{"order": "the ground state's order (spins opposed in 2/3 of the Mn–Mn pairs at 5.75 Å and all at 9.01 Å)", "energy_meV_per_magnetic_atom": -2.3}, {"order": "spins opposed in 2/3 of the Mn–Mn pairs at 5.75 Å and none at 9.01 Å", "energy_meV_per_magnetic_atom": -0.1}, {"order": "parallel spins", "energy_meV_per_magnetic_atom": 0}, {"order": "spins opposed in none of the Mn–Mn pairs at 5.75 Å and all at 9.01 Å", "energy_meV_per_magnetic_atom": 7.8}]}, "structure": {"cell": {"a": 5.746, "b": 9.956, "c": 9.005, "beta": 102.25}, "sites": [["Mn", "2a", 0, 0, 0], ["Ta", "4i", 0.1241, 0, 0.373], ["Ta", "8j", 0.1237, 0.3334, 0.3705], ["C", "2d", 0, 0.5, 0.5], ["C", "4h", 0, 0.1679, 0.5], ["S", "4i", 0.2738, 0, 0.8152], ["S", "8j", 0.2296, 0.1677, 0.1854]], "relaxed_in": "r²SCAN", "starting_structure": "a calculated one from the Materials Project"}, "ground_state": {"method": "r²SCAN", "program": "dft", "energy_above_hull_meV_per_atom": 0}, "notes_on_the_results": {"notes": ["By their coarse meshes of k-points, the list's energies can be several meV off.", "Spins are opposed in 2/3 of the Mn–Mn pairs at 5.75 Å.", "This is the lowest state found from six collinear starts. The list's distances and energies, per Mn, are from rougher runs with fewer k-points, on the structure relaxed from parallel spins. With the full k-points, and relaxed only where that promised a gain, this state lies 6.0 meV per Mn below parallel spins. Relaxing this order promised next to no gain, so its structure is the one to which the parallel start relaxed."]}}